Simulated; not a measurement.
{"fragment": "SiF3CH3", "formula": "SiCH3F3", "face": "NbSi₂(10-12)", "about": "Part of a network of reactions for the thermal atomic layer deposition of NbSi2 on itself. The slab was cut from the crystal at rev-vdW-DF2's lattice (a = 4.810, c = 6.607 Å), and is 7.6 Å thick, with its lowest 52% of atoms held and Si outermost. In rev-vdW-DF2 it had the lowest surface energy, by only 1 to 3%, of 24 endings of 6 low-index faces that aren't polar, each in its smallest cell, at chemical potentials midway between those of the film's equilibria with its two neighbouring solids. In rev-vdW-DF2's tests of this slab with Cl, CO and an adatom, a finer k-mesh than the energies' moved an energy of adsorption by up to 0.006 eV (0.5%), a wider cell (where the site was the same) by 0.01 eV (1.0%), and more held layers by 0.03 eV (2.5%), where the percentages are of those energies' mean size.", "method": "Plane-wave PAW DFT. rev-vdW-DF2 made the structures and vibrations, from starts that learned potentials proposed, and r²SCAN+rVV10, optB88-vdW and RPBE are single points on those structures. optB88-vdW is close kin to rev-vdW-DF2, so their agreement shows little, and RPBE has no dispersion, so it binds large fragments too weakly. A star marks what is adsorbed. Each fragment is alone in its cell on a clean face, where a film that grows is crowded and rough. Energies are electronic, with no zero-point energy unless they say so. The slab is Nb27Si60, with its lowest 45 atoms held, in a cell of 1.53 nm² by 25 Å, with a dipole correction. Its k-mesh is 2×2 shifted for structures and 3×3 shifted for energies, which are extrapolated from a Gaussian smearing of 0.2 eV. Each energy had a search for lower electronic states. rev-vdW-DF2's also tested for a magnet, and the other methods have spin only where it found one. Free molecules and solids were relaxed in rev-vdW-DF2 too, in cells and meshes of their own, and each method has one cutoff for them and the slab. Atoms count as bonded within 1.22 times the sum of their covalent radii plus 0.1 Å, and hollows of different stacking aren't told apart. Wavenumbers are with the slab held still, so by the reduced mass the stretch of a bond to one of its atoms is too low, by up to about half where that atom is much the lighter.", "search": "The learned potential PET-MAD relaxed 112 starts, which were made by bringing the free molecule down onto the face, so a form that lies behind a barrier isn't among them. It then tried 96 changes to the lowest. Another learned potential relaxed 144 more starts. DFT relaxed 5 of the proposed structures.", "known_errors": ["Against 9 binding energies of H, O and small molecules on Ru, Rh and Ir, derived from measurements, the mean absolute error was 0.33 eV (29% of the mean size) in rev-vdW-DF2, 0.49 (43%) in r²SCAN+rVV10, 0.33 (29%) in optB88-vdW and 0.29 (25%) in RPBE. In rev-vdW-DF2, all of them were too strong. RPBE's error is mostly that of NH₃ and two alkanes, which it binds too weakly or not at all. In rev-vdW-DF2, 7 differences between them of over 0.2 eV (0.61 on average) were 25% off, and 100% had the right sign. So rev-vdW-DF2 missed our pass mark (0.2 eV and 25%, with differences under 50% off and 85% right in sign). Trends between faces are barely tested. No measured case had a halogen, a precursor or a large ligand, or was on Mo or a compound.", "A random 75 early fragments were searched again, about three times as hard and from another seed. In rev-vdW-DF2 that found a state over 0.1 eV lower (3% of a mean formation energy) in 6 of them, by at most 0.8 eV. The larger ones among them had had about 50 to 65 starts on PET-MAD, where later ones have 112."], "adsorption_energy_eV": {"reaction": "SiF3CH3(g) → SiF3CH3*", "rev-vdW-DF2": -0.31, "r²SCAN+rVV10": -0.33, "optB88-vdW": -0.39, "RPBE": 0.09, "range": "0.48 eV, 171% of their mean size (0.08 eV without RPBE)", "signs": "differ, but only by RPBE's"}, "formation_energy_eV": {"reaction": "CH4(g) + SiH4(g) + 3 HF(g) → SiF3CH3* + 4 H2(g)", "rev-vdW-DF2": -4.17, "r²SCAN+rVV10": -4.45, "optB88-vdW": -4.42, "RPBE": -3.29, "range": "1.16 eV, 28% of their mean size (0.28 eV without RPBE)", "signs": "agree"}, "desorption": {"about": "Whole, by detailed balance with an ideal gas, assuming that every collision sticks with no barrier, on 15 sites a nm². It may react sooner. The adsorbate's atoms vibrate harmonically on a rigid slab, with imaginary modes and those under 50 cm⁻¹ raised to that, which understates the entropy of what is loosely bound.", "°C": [200, 300, 400], "rev-vdW-DF2_zero_point_change_on_adsorbing_eV": 0.01, "free_energy_of_adsorption_at_10_Pa_eV": {"rev-vdW-DF2": [0.82, 1.04, 1.26], "r²SCAN+rVV10": [0.8, 1.02, 1.23], "optB88-vdW": [0.73, 0.95, 1.17]}, "log10_rate_constant_per_s": {"rev-vdW-DF2": [12.6, 13.0, 13.2], "r²SCAN+rVV10": [12.4, 12.8, 13.1], "optB88-vdW": [11.7, 12.2, 12.6], "range": [0.9, 0.8, 0.6]}, "unbound_at_this_structure_or_too_weakly_bound_for_a_rate_in": ["RPBE"]}, "in_rev-vdW-DF2": {"bonded": "no bond to the slab", "bonds_to_the_slab_Å": "none, and the nearest contact is 3.33 Å", "own_bonds_Å": {"C1–H2": 1.1, "C1–H3": 1.1, "C1–H4": 1.1, "C1–Si5": 1.83, "Si5–F6": 1.59, "Si5–F7": 1.6, "Si5–F8": 1.59}, "bader_charge_e": -0.06, "bader_charges_e": {"C1": -0.78, "H2": 0.03, "H3": 0.04, "H4": 0.04, "Si5": 3.17, "F6": -0.84, "F7": -0.86, "F8": -0.86}, "work_function_eV": {"clean": 4.98, "with_it": 4.95}, "largest_move_of_a_slab_atom_Å": 0.02, "wavenumbers_cm-1": "14i 15 28 36 37 49 126 209 212 308 313 363 669 767 769 861 918 935 1261 1397 1399 2947 3023 3037", "poses_and_their_eV_above_it_on_the_structures_mesh": [["no bond to the slab", 0.0], ["no bond to the slab", 0.03], ["no bond to the slab", 0.05]], "structure_Å": "C1 0.00 0.00 3.26; H2 0.26 -0.25 2.22; H3 0.92 0.31 3.77; H4 -0.39 -0.90 3.75; Si5 -1.25 1.34 3.30; F6 -1.64 1.75 4.79; F7 -2.61 0.92 2.57; F8 -0.73 2.67 2.58"}, "run_times": ["a search for a fragment's poses with the learned potential PET-MAD (95 atoms): 717 s on 16 vCPUs (AMD EPYC).", "relaxations with a learned potential, and not DFT (95 atoms): 23 s on one shared H100.", "rev-vdW-DF2 relaxation of a slab, 6 runs (87 to 95 atoms): 33 to 575 s each on 16 vCPUs (AMD EPYC, Intel Xeon).", "rev-vdW-DF2 single point on a slab, with a search for lower electronic states, 3 runs (87 to 95 atoms): 16 to 206 s each on 16 vCPUs (AMD EPYC).", "r²SCAN+rVV10 single point on a slab, with a search for lower electronic states, 2 runs (87 to 95 atoms): 89 to 126 s each on 16 vCPUs (AMD EPYC).", "optB88-vdW single point on a slab, with a search for lower electronic states, 2 runs (87 to 95 atoms): 48 to 84 s each on 16 vCPUs (AMD EPYC, Intel Xeon).", "RPBE single point on a slab, with a search for lower electronic states, 2 runs (87 to 95 atoms): 24 to 36 s each on 16 vCPUs (AMD EPYC).", "rev-vdW-DF2 force constants of an adsorbate by finite differences in the DFT code, 2 runs (95 atoms): 317 to 350 s each on 16 vCPUs (AMD EPYC)."]}